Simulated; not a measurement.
{"material": "Au(001) on NbSi₂(11−21) (C40 structure)", "family": "metal films on silicides and a germanide", "design": {"metal": "Au(001)", "substrate": "NbSi2(11-21)"}, "interface": "Au(001) on NbSi₂(11−21) (C40 structure)", "metal_structure": "fcc", "model": "A clean film on a clean face, at 0 K. It is strained to a common cell with at least six of its atoms to a layer, and never to a smaller one or a multiple of that, even where the two lattices match, so it usually meets the face at many different sites. The work of adhesion is the work to part them, or twice the metal's surface energy if that is less. The contact angle follows from it by the Young–Dupré equation.", "method": "r²SCAN+rVV10 with PAW at 450 eV, in the DFT code. The learned potential PET-MAD searched for the face's reconstruction and the film's placing, and DFT relaxed the lowest that it found, with the ceramic's lower half held and the film's outer layers rigid. There is no dipole correction. The metal's surface energy is for the film's own strain, by r²SCAN+rVV10, with its own PAW datasets and a smooth cutoff centred on 420 eV. The crystal was strained in the plane as the film is, and its planes' spacing was relaxed. A slab of eight such planes, with one cell in the plane and so no room to reconstruct, was relaxed, and counted from that crystal. With no strain that method gives 1.38 J/m², against 1.39 at 450 eV in the DFT code. Each material's crystal, the ceramic's surface energy and an insulator's band edges were calculated once beforehand, and aren't among this design's timed runs. The crystals and edges are from the DFT code, and a surface energy whose method isn't given above is from the DFT code.", "check_against_measurements": {"summary": "No measurement of wetting was found for these crystals, so the values are unchecked. On insulating oxides and halides, the same method's changes were 0.73 J/m² off, against 0.84 for predicting none.", "properties": {}}, "caution": "Some of these results are doubtful; see the notes after them.", "work_of_adhesion_J_per_m2": 2.56, "work_to_part_J_per_m2": 2.7, "work_to_part_before_sides_relax_J_per_m2": 2.93, "work_to_part_by_PET_MAD_J_per_m2": 2.17, "given_back_as_sides_relax_J_per_m2": {"film": 0.17, "ceramic": 0.06}, "contact_angle_degrees": 0, "metal_surface_energy_J_per_m2": 1.28, "ceramic_surface_energy_mean_of_both_faces_J_per_m2": 2.28, "first_layer_above_highest_ceramic_atom_angstrom": 1.93, "first_layer_to_nearest_ceramic_atom": {"Au–Si": {"least_angstrom": 2.46, "mean_angstrom": 2.65, "film_atoms": 15, "film_atoms_near_the_least": 12, "near_means_within_angstrom": 0.35}, "Au–Nb": {"least_angstrom": 2.74, "mean_angstrom": 2.96, "film_atoms": 15, "film_atoms_near_the_least": 13, "near_means_within_angstrom": 0.35}}, "in_the_top_angstrom_of_a_cell_of_the_bare_face": "6 Si and 3 Nb", "area_angstrom2": 116.0, "film_principal_strains": [-0.0342, -0.0475], "angle_as_laid_between_film_shortest_in_plane_bond_and_face_shortest_repeat_degrees": 30.6, "k_mesh": [3, 2, 1], "crystals": ["NbSi₂ is indexed in P6222, with a = 4.783 Å, c = 6.579 Å, as DFT relaxed it. It started from the Crystallography Open Database's entry 1532204, which PET-MAD relaxed first."], "structure_relaxed_by_PET_MAD": {"cell_angstrom": [[-4.219, 7.13, 0.0], [-12.049, -7.13, 0.0], [0.0, 0.0, 27.156]], "elements": ["Si", "Si", "Nb", "Nb", "Si", "Si", "Si", "Si", "Si", "Si", "Nb", "Nb", "Si", "Si", "Nb", "Nb", "Si", "Si", "Si", "Si", "Nb", "Nb", "Si", "Si", "Si", "Si", "Si", "Si", "Nb", "Nb", "Si", "Si", "Nb", "Nb", "Si", "Si", "Si", "Si", "Nb", "Nb", "Si", "Si", "Si", "Si", "Si", "Si", "Nb", "Nb", "Si", "Si", "Nb", "Nb", "Si", "Si", "Si", "Si", "Nb", "Nb", "Si", "Si", "Nb", "Nb", "Si", "Si", "Si", "Si", "Si", "Si", "Nb", "Nb", "Si", "Si", "Au", "Au", "Au", "Au", "Au", "Au", "Au", "Au", "Au", "Au", "Au", "Au", "Au", "Au", "Au", "Au", "Au", "Au", "Au", "Au", "Au", "Au", "Au", "Au", "Au", "Au", "Au", "Au", "Au", "Au", "Au", "Au", "Au", "Au", "Au", "Au", "Au", "Au", "Au", "Au", "Au", "Au", "Au", "Au", "Au", "Au", "Au", "Au", "Au", "Au", "Au", "Au", "Au", "Au", "Au", "Au", "Au", "Au", "Au", "Au"], "positions_angstrom": [[-11.003, -2.495, 5.5], [-7.088, 4.636, 5.5], [-12.368, -0.097, 5.618], [-4.234, -0.097, 5.618], [-5.498, 2.264, 5.646], [-9.413, -4.866, 5.646], [-3.951, 4.312, 5.845], [-7.866, -2.818, 5.845], [-2.409, 1.698, 5.892], [-10.544, 1.698, 5.892], [-9.277, -0.609, 5.936], [-1.142, -0.609, 5.936], [-13.414, -2.307, 6.196], [-5.279, -2.307, 6.196], [-12.003, -4.702, 6.349], [-8.088, 2.428, 6.349], [-6.748, 0.116, 6.238], [-14.882, 0.116, 6.238], [-4.27, 1.526, 7.702], [-12.404, 1.526, 7.702], [-5.663, 3.879, 7.78], [-9.578, -3.251, 7.78], [-10.955, -0.915, 7.817], [-2.821, -0.915, 7.817], [-1.043, 0.904, 8.132], [-9.177, 0.904, 8.132], [-3.922, 5.809, 8.062], [-7.837, -1.321, 8.062], [-2.459, 3.388, 8.029], [-6.374, -3.742, 8.029], [-6.728, 1.596, 8.445], [-10.642, -5.534, 8.445], [-13.456, -0.742, 8.499], [-5.321, -0.742, 8.499], [-12.049, -3.081, 8.552], [-8.134, 4.05, 8.552], [-9.581, -1.635, 9.952], [-5.679, 5.483, 9.969], [-2.839, 0.729, 10.032], [-10.986, 0.732, 10.006], [-4.197, 3.106, 10.041], [-8.088, -4.044, 10.064], [-14.487, -2.227, 10.356], [-6.367, -2.236, 10.338], [-13.143, -4.47, 10.366], [-9.264, 2.666, 10.359], [-7.824, 0.215, 10.388], [-11.74, -6.918, 10.45], [-12.03, -1.552, 10.683], [-3.918, -1.554, 10.669], [-10.626, -3.886, 10.743], [-6.75, 3.21, 10.782], [-5.342, 0.924, 10.783], [-13.462, 0.886, 10.788], [-2.878, 2.428, 12.151], [-10.92, 2.323, 12.329], [-4.238, 4.69, 12.234], [-8.108, -2.416, 12.245], [-9.577, -0.097, 12.247], [-1.354, -0.065, 12.452], [-13.087, -2.904, 12.575], [-4.997, -2.882, 12.591], [-11.798, -5.226, 12.626], [-8.075, 1.863, 12.669], [-14.51, -0.621, 12.63], [-6.308, -0.614, 12.499], [-5.297, 2.359, 12.906], [-9.136, -4.745, 12.797], [-3.878, 0.12, 12.856], [-12.036, 0.056, 12.918], [-10.601, -2.201, 13.017], [-6.737, 4.958, 12.858], [-16.29, 2.785, 14.919], [-13.474, 3.835, 14.89], [-10.759, 4.632, 14.955], [-8.076, 5.575, 15.043], [-18.14, 0.565, 14.929], [-14.179, 0.976, 14.652], [-11.331, 1.811, 15.076], [-8.504, 2.668, 14.993], [-5.715, 3.926, 14.874], [-15.874, -1.185, 14.849], [-17.216, 5.475, 15.111], [-14.541, 6.401, 15.21], [-11.914, 7.124, 14.463], [-9.38, 8.269, 15.122], [-19.115, 3.261, 14.726], [-17.499, 2.867, 17.375], [-15.061, 4.281, 17.287], [-12.547, 5.598, 17.188], [-9.979, 6.667, 17.307], [-7.56, 8.168, 17.31], [-15.978, 0.575, 17.098], [-13.563, 1.98, 17.253], [-11.083, 3.265, 17.44], [-8.505, 4.327, 17.413], [-6.072, 5.836, 17.248], [-14.574, -1.811, 17.392], [-12.109, -0.352, 17.414], [-9.526, 0.96, 17.327], [-6.952, 2.035, 17.256], [-4.596, 3.496, 17.349], [-15.347, 2.237, 19.606], [-12.937, 3.663, 19.606], [-10.528, 5.089, 19.606], [-8.118, 6.515, 19.606], [-17.757, 0.811, 19.606], [-13.941, -0.14, 19.606], [-11.531, 1.286, 19.606], [-9.121, 2.712, 19.606], [-6.711, 4.138, 19.606], [-16.35, -1.566, 19.606], [-16.754, 4.614, 19.606], [-14.344, 6.04, 19.606], [-11.934, 7.466, 19.606], [-9.524, 8.892, 19.606], [-19.163, 3.188, 19.606], [-17.255, 2.712, 21.656], [-14.846, 4.138, 21.656], [-12.436, 5.564, 21.656], [-10.026, 6.99, 21.656], [-7.616, 8.416, 21.656], [-15.849, 0.335, 21.656], [-13.439, 1.762, 21.656], [-11.029, 3.188, 21.656], [-8.619, 4.614, 21.656], [-6.21, 6.04, 21.656], [-14.442, -2.041, 21.656], [-12.033, -0.615, 21.656], [-9.623, 0.811, 21.656], [-7.213, 2.237, 21.656], [-4.803, 3.663, 21.656]]}, "structure_relaxed_by_DFT": {"cell_angstrom": [[-4.219, 7.13, 0.0], [-12.049, -7.13, 0.0], [0.0, 0.0, 27.156]], "elements": ["Si", "Si", "Nb", "Nb", "Si", "Si", "Si", "Si", "Si", "Si", "Nb", "Nb", "Si", "Si", "Nb", "Nb", "Si", "Si", "Si", "Si", "Nb", "Nb", "Si", "Si", "Si", "Si", "Si", "Si", "Nb", "Nb", "Si", "Si", "Nb", "Nb", "Si", "Si", "Si", "Si", "Nb", "Nb", "Si", "Si", "Si", "Si", "Si", "Si", "Nb", "Nb", "Si", "Si", "Nb", "Nb", "Si", "Si", "Si", "Si", "Nb", "Nb", "Si", "Si", "Nb", "Nb", "Si", "Si", "Si", "Si", "Si", "Si", "Nb", "Nb", "Si", "Si", "Au", "Au", "Au", "Au", "Au", "Au", "Au", "Au", "Au", "Au", "Au", "Au", "Au", "Au", "Au", "Au", "Au", "Au", "Au", "Au", "Au", "Au", "Au", "Au", "Au", "Au", "Au", "Au", "Au", "Au", "Au", "Au", "Au", "Au", "Au", "Au", "Au", "Au", "Au", "Au", "Au", "Au", "Au", "Au", "Au", "Au", "Au", "Au", "Au", "Au", "Au", "Au", "Au", "Au", "Au", "Au", "Au", "Au", "Au", "Au"], "positions_angstrom": [[-11.003, -2.495, 5.5], [-7.088, 4.636, 5.5], [-12.368, -0.097, 5.618], [-4.234, -0.097, 5.618], [-5.498, 2.264, 5.646], [-9.413, -4.866, 5.646], [-3.951, 4.312, 5.845], [-7.866, -2.818, 5.845], [-2.409, 1.698, 5.892], [-10.544, 1.698, 5.892], [-9.277, -0.609, 5.936], [-1.142, -0.609, 5.936], [-13.414, -2.307, 6.196], [-5.279, -2.307, 6.196], [-12.003, -4.702, 6.349], [-8.088, 2.428, 6.349], [-6.748, 0.116, 6.238], [-14.882, 0.116, 6.238], [-4.27, 1.526, 7.702], [-12.404, 1.526, 7.702], [-5.663, 3.879, 7.78], [-9.578, -3.251, 7.78], [-10.955, -0.915, 7.817], [-2.821, -0.915, 7.817], [-1.043, 0.904, 8.132], [-9.177, 0.904, 8.132], [-3.922, 5.809, 8.062], [-7.837, -1.321, 8.062], [-2.459, 3.388, 8.029], [-6.374, -3.742, 8.029], [-6.728, 1.596, 8.445], [-10.642, -5.534, 8.445], [-13.456, -0.742, 8.499], [-5.321, -0.742, 8.499], [-12.049, -3.081, 8.552], [-8.134, 4.05, 8.552], [-9.592, -1.635, 9.953], [-5.679, 5.484, 9.962], [-2.832, 0.734, 10.019], [-10.983, 0.737, 9.989], [-4.211, 3.112, 10.03], [-8.109, -4.03, 10.042], [-14.491, -2.235, 10.365], [-6.36, -2.237, 10.356], [-13.155, -4.47, 10.409], [-9.266, 2.66, 10.401], [-7.84, 0.214, 10.438], [-11.752, -6.92, 10.465], [-12.038, -1.544, 10.662], [-3.916, -1.544, 10.646], [-10.628, -3.882, 10.749], [-6.75, 3.214, 10.799], [-5.339, 0.916, 10.756], [-13.462, 0.875, 10.775], [-2.918, 2.428, 12.172], [-10.982, 2.358, 12.275], [-4.265, 4.708, 12.178], [-8.158, -2.42, 12.186], [-9.616, -0.071, 12.259], [-1.412, -0.043, 12.388], [-13.092, -2.882, 12.6], [-4.994, -2.85, 12.613], [-11.775, -5.227, 12.611], [-8.018, 1.864, 12.706], [-14.544, -0.594, 12.649], [-6.351, -0.582, 12.544], [-5.3, 2.353, 12.887], [-9.159, -4.763, 12.801], [-3.894, 0.118, 12.851], [-12.05, 0.057, 12.9], [-10.62, -2.218, 12.992], [-6.741, 4.962, 12.872], [-16.251, 2.759, 14.905], [-13.503, 3.831, 14.903], [-10.809, 4.696, 14.937], [-8.096, 5.614, 15.056], [-18.087, 0.553, 14.853], [-14.122, 0.936, 14.712], [-11.332, 1.857, 15.073], [-8.562, 2.727, 15.018], [-5.743, 3.952, 14.882], [-15.825, -1.224, 14.837], [-17.098, 5.457, 15.145], [-14.436, 6.477, 15.099], [-11.785, 7.245, 14.602], [-9.255, 8.351, 15.151], [-19.099, 3.243, 14.697], [-17.531, 2.901, 17.29], [-15.058, 4.257, 17.232], [-12.568, 5.594, 17.131], [-9.988, 6.667, 17.224], [-7.477, 8.08, 17.264], [-15.977, 0.631, 17.015], [-13.516, 1.965, 17.23], [-11.044, 3.298, 17.395], [-8.467, 4.361, 17.385], [-5.96, 5.78, 17.136], [-14.563, -1.755, 17.329], [-12.03, -0.352, 17.361], [-9.488, 0.975, 17.272], [-6.922, 2.058, 17.186], [-4.503, 3.431, 17.262], [-15.335, 2.246, 19.488], [-12.925, 3.672, 19.488], [-10.516, 5.098, 19.488], [-8.106, 6.524, 19.488], [-17.745, 0.82, 19.488], [-13.929, -0.131, 19.488], [-11.519, 1.295, 19.488], [-9.109, 2.721, 19.488], [-6.699, 4.147, 19.488], [-16.338, -1.557, 19.488], [-16.742, 4.623, 19.488], [-14.332, 6.049, 19.488], [-11.922, 7.475, 19.488], [-9.512, 8.901, 19.488], [-19.151, 3.197, 19.488], [-17.243, 2.721, 21.538], [-14.834, 4.147, 21.538], [-12.424, 5.573, 21.538], [-10.014, 6.999, 21.538], [-7.604, 8.425, 21.538], [-15.837, 0.344, 21.538], [-13.427, 1.771, 21.538], [-11.017, 3.197, 21.538], [-8.607, 4.623, 21.538], [-6.198, 6.049, 21.538], [-14.43, -2.032, 21.538], [-12.021, -0.606, 21.538], [-9.611, 0.82, 21.538], [-7.201, 2.246, 21.538], [-4.791, 3.672, 21.538]]}, "work_of_adhesion_is_capped": "The calculated work to part is larger than the metal's own work of cohesion, so the work of adhesion is the latter. The work to part is the interface's, and a margin of under about 0.1 J/m² doesn't settle which would break first.", "notes_on_the_results": {"warnings": ["The first layer's atoms have moved sideways against one another by 0.7 Å in rms, so that layer has turned or rearranged under the rest of the film, and the results are for that structure. In PET-MAD this placing takes 2.17 J/m² to part, against a median of 2.18 for all 16.", "To fit the cell, the film's area is reduced by over 5%. The metal's surface energy is that strained film's. The comparison with measurements used unstrained ones, so it doesn't test this one.", "The work to part, the contact angle and any cap on the work of adhesion are the strained film's too. A thick film or a drop would shed the strain, and its values would need a less strained cell."]}, "run_times": ["search of a film's placings with PET-MAD (132 atoms): 102 s on 16 vCPUs (Intel Xeon).", "r²SCAN+rVV10 relaxation of a slab, 5 runs (60 to 132 atoms): 75 to 690 s each on 16 vCPUs (AMD EPYC, Intel Xeon).", "r²SCAN+rVV10 relaxation of a metal's crystal and slab, 2 runs (8 atoms): 24 to 34 s each on 16 vCPUs (AMD EPYC, Intel Xeon)."]}